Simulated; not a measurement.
{"property": "hyperfine couplings of a paramagnetic defect, as ESR and ENDOR would see them", "host": "wurtzite AlN", "formula": "AlN", "defect": "Pd on a site of Al", "symbol": "Pd_Al", "charge": 0, "spin_S": "3/2", "method": "Every coupling is calculated by DFT, and not measured, in the plane-wave PAW program VASP 6.6.1 (a patched build), with the tensors as in Szász, Hornos, Marsman and Gali (Phys. Rev. B 88, 075202). Each is under its method's name: the screened hybrid HSE06; DD-PBE0, an unscreened hybrid with a share of 1/ε∞ = 0.236 of exact exchange (with ε∞ from r²SCAN in our DFT code); the meta-GGA r²SCAN; or the GGA PBEsol. With less exact exchange a trapped carrier tends to spread further. The cell has 160 sites, on r²SCAN's lattice from our DFT code, with the Γ point alone, a cutoff of 400 eV and the PAW files Al_GW, N and Pd_sv_GW. The starting structure and the spin came from an earlier search over sites, shapes and spins, in r²SCAN and HSE06 in our DFT code. HSE06 relaxed it at that spin, aiming at forces under 0.05 eV/Å. Each method was then made self-consistent at that one structure and spin, from HSE06's orbitals. To show the one k-point's error, which is probably smaller in the hybrids, PBEsol was also run on a 2×2×2 Monkhorst–Pack mesh. The contact term includes VASP's perturbative term for the core's polarisation at N and Pd, which VASP finds with a GGA's potential in every method. It leaves out the frozen core's polarisation at Al. No quadrupole coupling is given for Pd, as the field gradient there depends too much on the PAW file or on spin–orbit coupling. No zero-field splitting is given, since this method can't give one for spins on heavier atoms or on separate anions. The calculation is scalar-relativistic, with no spin–orbit coupling, and so has no g shift and no orbital term. It has no vibrations either. Nuclear spins, moments and abundances are from EasySpin's table, after Stone (IAEA INDC(NDS)-0658 and 0650).", "lab_check": "For transition-metal guests' own nuclei, the method missed its check against 28 measured couplings: HSE06's median error in a coupling's size was 39%, with 8 within 30%. DD-PBE0's was 39%, r²SCAN's 51% and PBEsol's 48%. Even the 16 d³ and d⁵ ions of V to Fe, which have little orbital moment, were all too small in size in HSE06, by 30 to 57%. The 5 d⁷ and d⁸ ions of Co, Ni and Cu, whose orbital term is left out, were all too large, by 15 to 216%. For nuclei other than transition-metal guests' own, the method passed its check against 73 measured couplings of 45 centres: HSE06's median error in a coupling's size was 7%, with 65 within 30%. DD-PBE0's was 7%, r²SCAN's 10% and PBEsol's 19%. HSE06's median error in 16 measured quadrupole couplings' sizes was 8%, and 58 of 71 centres had the point group of their source's model. Signs weren't checked, and many of the measured values were read from abstracts or from others' tables. Another 8 measured centres have no finished calculation.", "known_error": "In tests in HSE06 on a few centres, the largest coupling of the atom with the most spin changed by up to 7% in a cell twice as large (5 centres, in SiC, AlN, Si₃N₄ and HfO₂), by up to 3% with a higher cutoff and finer grids (9 centres), and by under 1% when relaxed further (10). In the first two of those tests, weaker couplings changed by up to 11% and 6%. All of those were at the Γ point. For five more centres in smaller cells of InGaZnO₄, In₂O₃ and ZnO, three of them at a mean-value point, the higher cutoff and finer grids changed none by over 4%. In narrower gaps the spin reaches further, and the errors are larger: for Se⁺ in Si, in PBEsol, 512 sites on a mesh changed the nearest Si's coupling by about 20%, and a weaker one by over a factor of two. Each PAW file was tested on a few small radicals or free ions, against all-electron X2C in PySCF in the same functional, with the coupling's operator by our own code. Each isotope below has VASP's error in a for the worst test with s-like spin, and for the worst with pure p or d spin, whose a comes from polarisation alone, where there was such a test. Those errors are percentages of the all-electron HSE06 value, and a positive one lies on the side away from zero. With p or d spin, much of r²SCAN's and PBEsol's difference from HSE06 in a is this error in the core's treatment, so b and the atoms' spins compare the functionals more fairly. The field gradients weren't tested in that way. Quadrupole couplings of B, Zn, Ga, Ge and In may be somewhat off. Searching 47 defects again, with three times the random moves, found a state that was over 0.1 eV lower at 5 of their 154 stable charges (3%), all in oxides.", "definitions": "Couplings are for H = S·A·I, with the state's whole spin S, and include the sign of the isotope's magnetic moment. The isotropic part a is the contact term. The axial part b is half of the dipolar principal value of largest size, so an axial tensor has a + 2b along its axis and a − b across it. At g = 2, 28.0 MHz splits a line by 1 mT. Vzz is the electric field gradient's principal value of largest size, and η is |Vxx − Vyy|/|Vzz|. In the methods other than HSE06, b and Vzz are from the principal values whose axes lie nearest to HSE06's. An atom's spin is the net spin, in electrons, of all the space that is nearer to it than to any other atom, so a vacancy's is shared among its neighbours. The parts by angular momentum are those within its PAW sphere, which misses much of a diffuse orbital and can take in some of a neighbour's. Places are in Å from the defect's middle. They and the axes are in the Cartesian frame of the primitive cell below. A small v is a vacancy.", "notes": ["Another state, with Sz = 1/2, was relaxed too, and in HSE06 lies 0.28 eV above this one. That one has opposed spins, and so is a mixture of spin states, whose own energies usually lie further apart.", "Spin lies in the d shell of Pd. Except in high-spin d⁵ and octahedral d³, the missing orbital term can change its couplings by up to a factor of three, or even their sign.", "The quadrupole coupling of Al may be somewhat too small, through its PAW file."], "structure_in_HSE06": {"in_words": "One Pd lies on a 4-fold site of Al, with 4 N at 2.08 to 2.10 Å.", "atoms_as_element_x_y_z_spin": ["Pd 0.00 0.00 0.00 1.43", "N -1.71 -0.99 -0.65 0.33", "N 1.71 -0.99 -0.65 0.33", "N 0.00 1.97 -0.65 0.33", "N 0.00 0.00 2.10 0.29"]}, "spin_on_all_atoms_by_element": {"HSE06": {"Al": 0.11, "N": 1.47, "Pd": 1.43}, "DD-PBE0": {"Al": 0.11, "N": 1.47, "Pd": 1.42}, "r²SCAN": {"Al": 0.11, "N": 1.52, "Pd": 1.37}, "PBEsol": {"Al": 0.17, "N": 1.54, "Pd": 1.29}, "PBEsol on the mesh": {"Al": 0.17, "N": 1.53, "Pd": 1.3}}, "isotopes": {"¹⁰⁵Pd": {"I": "5/2", "γ/2π_MHz/T": -1.959, "Q_barn": 0.66, "natural_abundance_percent": 22.33, "tests_on_radicals": {"with pure d spin": {"all_electron_a_in_HSE06_MHz": 134, "VASP's_error_percent": {"HSE06": 2, "r²SCAN": 11, "PBEsol": 0}}}}, "¹⁴N": {"I": "1", "γ/2π_MHz/T": 3.078, "Q_barn": 0.02044, "natural_abundance_percent": 99.632, "tests_on_radicals": {"with s-like spin": {"all_electron_a_in_HSE06_MHz": 127, "VASP's_error_percent": {"HSE06": 2, "r²SCAN": 13, "PBEsol": 5}}, "with pure p spin": {"all_electron_a_in_HSE06_MHz": 26.2, "VASP's_error_percent": {"HSE06": 6, "r²SCAN": 67, "PBEsol": 22}}, "VASP's_error_in_b_in_HSE06_percent": 3}}, "²⁷Al": {"I": "5/2", "γ/2π_MHz/T": 11.103, "Q_barn": 0.1466, "natural_abundance_percent": 100.0, "tests_on_radicals": {"with s-like spin": {"all_electron_a_in_HSE06_MHz": 640, "VASP's_error_percent": {"HSE06": -1, "r²SCAN": -5, "PBEsol": 0}}, "with pure p spin": {"all_electron_a_in_HSE06_MHz": -118, "VASP's_error_percent": {"HSE06": 4, "r²SCAN": 11, "PBEsol": -4}}, "VASP's_error_in_b_in_HSE06_percent": 0}}}, "about_the_shells": "No symmetry was imposed on the runs. The approximate point group has those of the crystal's operations that keep the nearby atoms within 0.07 Å (0.2 Å in a flexible network, if its bonds match), and the main spins and their couplings within 15%, in HSE06 or on a mesh if one was run. Spins and tensors are averaged over it, since the supercell and its k-point often have less symmetry than the defect. Where they split like nuclei by more than that, the group found is too low. A shell is the nuclei of one element that lie about as far from the defect's middle and whose principal values match within about 5% of the largest, by symmetry or by chance. Its values are their mean, and its place, neighbours and axis are those of one of them. Only the defect's own atoms, those with the most spin and the most strongly coupled are given, and none that lies nearly as close to the defect's image in the next cell. The values are for one frozen structure, whose spin can be gathered on fewer atoms than ESR finds. A real centre that hops or tunnels between like distortions shows their average, and one on another of the host's sites may differ.", "approximate_point_group": "C3v", "shells": [{"nucleus": "¹⁰⁵Pd", "count": 1, "role": "the defect's own and the one with the most spin in HSE06", "place_Å": "0.00 0.00 0.00", "neighbours": "4 N at 2.08 to 2.10 Å", "spin_on_each_atom": {"HSE06": 1.425, "DD-PBE0": 1.422, "r²SCAN": 1.372, "PBEsol": 1.291, "PBEsol on the mesh": 1.297}, "spin_in_its_sphere_in_HSE06": {"s": -0.006, "p": 0.061, "d": 1.232, "f": 0.002}, "isotropic_a_MHz": {"HSE06": 74.3, "DD-PBE0": 74.5, "r²SCAN": 67.3, "PBEsol": 34.7, "PBEsol on the mesh": 35.0}, "core's_part_of_a_in_HSE06_MHz": 16.0, "axial_b_MHz": {"HSE06": 1.48, "DD-PBE0": 1.47, "r²SCAN": 1.38, "PBEsol": 1.29, "PBEsol on the mesh": 1.4}, "principal_values_in_HSE06_MHz": [77.3, 72.8, 72.8], "axis_of_b_in_HSE06": "0.00 0.00 1.00"}, {"nucleus": "¹⁴N", "count": 4, "place_Å": "-1.71 -0.99 -0.65", "from_the_nearest_atom_with_the_most_spin_Å": 2.08, "neighbours": "3 Al at 1.86 to 1.88 Å and 1 Pd at 2.08 Å", "spin_on_each_atom": {"HSE06": 0.321, "DD-PBE0": 0.321, "r²SCAN": 0.325, "PBEsol": 0.32, "PBEsol on the mesh": 0.319}, "spin_in_its_sphere_in_HSE06": {"s": 0.012, "p": 0.211}, "isotropic_a_MHz": {"HSE06": 8.25, "DD-PBE0": 8.12, "r²SCAN": 10.6, "PBEsol": 6.12, "PBEsol on the mesh": 6.31}, "core's_part_of_a_in_HSE06_MHz": -5.28, "axial_b_MHz": {"HSE06": 4.09, "DD-PBE0": 4.07, "r²SCAN": 4.07, "PBEsol": 3.64, "PBEsol on the mesh": 3.64}, "principal_values_in_HSE06_MHz": [16.4, 4.43, 3.91], "axis_of_b_in_HSE06": "0.82 0.47 0.32", "quadrupole_coupling_eQVzz/h_MHz": {"HSE06": 2.31, "DD-PBE0": 2.31, "r²SCAN": 2.25, "PBEsol": 2.23, "PBEsol on the mesh": 2.23}, "η_in_HSE06": 0.01}, {"nucleus": "²⁷Al", "count": 1, "place_Å": "0.00 0.00 -4.98", "from_the_nearest_atom_with_the_most_spin_Å": 4.98, "neighbours": "4 N at 1.89 to 1.91 Å", "spin_on_each_atom": {"HSE06": 0.003, "DD-PBE0": 0.003, "r²SCAN": 0.003, "PBEsol": 0.004, "PBEsol on the mesh": 0.004}, "spin_in_its_sphere_in_HSE06": {"s": 0.001, "p": 0.002, "d": 0.001}, "isotropic_a_MHz": {"HSE06": 1.61, "DD-PBE0": 1.66, "r²SCAN": 2.0, "PBEsol": 2.3, "PBEsol on the mesh": 2.27}, "axial_b_MHz": {"HSE06": 0.37, "DD-PBE0": 0.37, "r²SCAN": 0.38, "PBEsol": 0.41, "PBEsol on the mesh": 0.42}, "principal_values_in_HSE06_MHz": [2.34, 1.24, 1.24], "axis_of_b_in_HSE06": "0.00 0.00 1.00", "quadrupole_coupling_eQVzz/h_MHz": {"HSE06": 2.46, "DD-PBE0": 2.46, "r²SCAN": 2.41, "PBEsol": 2.32, "PBEsol on the mesh": 2.28}, "η_in_HSE06": 0.0}, {"nucleus": "¹⁴N", "count": 1, "place_Å": "0.00 0.00 -3.07", "from_the_nearest_atom_with_the_most_spin_Å": 3.07, "neighbours": "4 Al at 1.89 to 1.91 Å", "spin_on_each_atom": {"HSE06": 0.025, "DD-PBE0": 0.025, "r²SCAN": 0.026, "PBEsol": 0.03, "PBEsol on the mesh": 0.03}, "spin_in_its_sphere_in_HSE06": {"s": 0.002, "p": 0.016}, "isotropic_a_MHz": {"HSE06": 1.32, "DD-PBE0": 1.32, "r²SCAN": 1.67, "PBEsol": 1.56, "PBEsol on the mesh": 1.56}, "core's_part_of_a_in_HSE06_MHz": -0.39, "axial_b_MHz": {"HSE06": 0.43, "DD-PBE0": 0.43, "r²SCAN": 0.44, "PBEsol": 0.43, "PBEsol on the mesh": 0.44}, "principal_values_in_HSE06_MHz": [2.17, 0.89, 0.89], "axis_of_b_in_HSE06": "0.00 0.00 1.00", "quadrupole_coupling_eQVzz/h_MHz": {"HSE06": 0.1, "DD-PBE0": 0.1, "r²SCAN": 0.09, "PBEsol": 0.08, "PBEsol on the mesh": 0.06}}, {"nucleus": "²⁷Al", "count": 3, "place_Å": "-1.57 -0.91 -2.52", "from_the_nearest_atom_with_the_most_spin_Å": 3.11, "neighbours": "4 N at 1.88 to 1.89 Å", "spin_on_each_atom": {"HSE06": 0.006, "DD-PBE0": 0.006, "r²SCAN": 0.006, "PBEsol": 0.009, "PBEsol on the mesh": 0.009}, "spin_in_its_sphere_in_HSE06": {"d": 0.003}, "isotropic_a_MHz": {"HSE06": -1.28, "DD-PBE0": -1.2, "r²SCAN": -1.44, "PBEsol": -0.08, "PBEsol on the mesh": -0.03}, "axial_b_MHz": {"HSE06": 0.46, "DD-PBE0": 0.46, "r²SCAN": 0.45, "PBEsol": 0.52, "PBEsol on the mesh": 0.51}, "principal_values_in_HSE06_MHz": [-2.05, -1.43, -0.37], "axis_of_b_in_HSE06": "0.22 0.12 0.97", "quadrupole_coupling_eQVzz/h_MHz": {"HSE06": 2.18, "DD-PBE0": 2.19, "r²SCAN": 2.14, "PBEsol": 2.2, "PBEsol on the mesh": 2.17}, "η_in_HSE06": 0.18}, {"nucleus": "²⁷Al", "count": 6, "place_Å": "1.58 2.72 0.01", "from_the_nearest_atom_with_the_most_spin_Å": 3.14, "neighbours": "4 N at 1.86 to 1.90 Å", "spin_on_each_atom": {"HSE06": 0.009, "DD-PBE0": 0.009, "r²SCAN": 0.009, "PBEsol": 0.014, "PBEsol on the mesh": 0.014}, "spin_in_its_sphere_in_HSE06": {"d": 0.004}, "isotropic_a_MHz": {"HSE06": -1.19, "DD-PBE0": -1.08, "r²SCAN": -0.99, "PBEsol": 0.6, "PBEsol on the mesh": 1.41}, "axial_b_MHz": {"HSE06": 0.42, "DD-PBE0": 0.42, "r²SCAN": 0.43, "PBEsol": 0.49, "PBEsol on the mesh": 0.48}, "principal_values_in_HSE06_MHz": [-1.88, -1.34, -0.34], "axis_of_b_in_HSE06": "0.76 0.59 0.27", "quadrupole_coupling_eQVzz/h_MHz": {"HSE06": -2.19, "DD-PBE0": -2.19, "r²SCAN": -2.16, "PBEsol": -2.22, "PBEsol on the mesh": -2.16}, "η_in_HSE06": 0.48}, {"nucleus": "²⁷Al", "count": 3, "place_Å": "1.57 -0.91 2.52", "from_the_nearest_atom_with_the_most_spin_Å": 3.11, "neighbours": "4 N at 1.87 to 1.90 Å", "spin_on_each_atom": {"HSE06": 0.006, "DD-PBE0": 0.006, "r²SCAN": 0.006, "PBEsol": 0.009, "PBEsol on the mesh": 0.009}, "spin_in_its_sphere_in_HSE06": {"d": 0.003}, "isotropic_a_MHz": {"HSE06": -1.08, "DD-PBE0": -0.99, "r²SCAN": -0.96, "PBEsol": 0.26, "PBEsol on the mesh": 0.15}, "axial_b_MHz": {"HSE06": 0.44, "DD-PBE0": 0.45, "r²SCAN": 0.45, "PBEsol": 0.5, "PBEsol on the mesh": 0.51}, "principal_values_in_HSE06_MHz": [-1.84, -1.21, -0.2], "axis_of_b_in_HSE06": "0.74 -0.43 0.51", "quadrupole_coupling_eQVzz/h_MHz": {"HSE06": 2.47, "DD-PBE0": 2.47, "r²SCAN": 2.43, "PBEsol": 2.5, "PBEsol on the mesh": 2.48}, "η_in_HSE06": 0.75}, {"nucleus": "¹⁴N", "count": 6, "place_Å": "-4.68 -0.90 -0.59", "from_the_nearest_atom_with_the_most_spin_Å": 4.8, "neighbours": "4 Al at 1.88 to 1.90 Å", "spin_on_each_atom": {"HSE06": 0.014, "DD-PBE0": 0.015, "r²SCAN": 0.017, "PBEsol": 0.019, "PBEsol on the mesh": 0.017}, "spin_in_its_sphere_in_HSE06": {"s": 0.001, "p": 0.011}, "isotropic_a_MHz": {"HSE06": 0.71, "DD-PBE0": 0.71, "r²SCAN": 0.92, "PBEsol": 0.72, "PBEsol on the mesh": 0.9}, "core's_part_of_a_in_HSE06_MHz": -0.26, "axial_b_MHz": {"HSE06": 0.31, "DD-PBE0": 0.31, "r²SCAN": 0.35, "PBEsol": 0.38, "PBEsol on the mesh": 0.33}, "principal_values_in_HSE06_MHz": [1.34, 0.41, 0.4], "axis_of_b_in_HSE06": "1.00 0.01 0.03", "quadrupole_coupling_eQVzz/h_MHz": {"HSE06": -0.14, "DD-PBE0": -0.13, "r²SCAN": -0.12, "PBEsol": -0.1, "PBEsol on the mesh": -0.11}, "η_in_HSE06": 0.23}], "agreement_between_methods": {"about": "Each is against HSE06. The overlap is 1 − Σ|s − s′|/Σ(|s| + |s′|) over all atoms, and is 1 where their spins are the same. The counts and the mean are over the shells above that have a principal value of 5 MHz or more in HSE06, and the mean is of the changes' sizes, in the principal value whose axis lies nearest to that of HSE06's largest. DD-PBE0 has nearly HSE06's share of exact exchange in this host, so their agreement is little test.", "DD-PBE0": {"overlap_of_the_atoms'_spins": 1.0, "shells_with_the_same_sign_of_a": "2 of 2", "same_strongest_shell": true, "mean_change_in_the_largest_principal_value_percent": 1}, "r²SCAN": {"overlap_of_the_atoms'_spins": 0.98, "shells_with_the_same_sign_of_a": "2 of 2", "same_strongest_shell": true, "mean_change_in_the_largest_principal_value_percent": 12}, "PBEsol": {"overlap_of_the_atoms'_spins": 0.95, "shells_with_the_same_sign_of_a": "2 of 2", "same_strongest_shell": true, "mean_change_in_the_largest_principal_value_percent": 35}}, "host_crystal": {"space_group": "P6_3mc", "primitive_cell_Å": ["3.1071 0.0000 0.0000", "-1.5536 2.6908 0.0000", "0.0000 0.0000 4.9789"], "supercell_matrix": [[-4, 0, 0], [1, -2, 2], [2, 5, 0]], "nearest_image_Å": 12.4}, "run_times": ["a rough start in PBEsol or PBEsol+U, an HSE06 relaxation, and the couplings in HSE06 and then in the three other methods, and in PBEsol on a mesh, in VASP (160 atoms): 4,508 s on 16 vCPUs (AMD EPYC).", "a rough start in PBEsol or PBEsol+U and an HSE06 relaxation of the other state, in VASP (160 atoms): 5,316 s on 16 vCPUs (AMD EPYC)."]}